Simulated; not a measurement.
{"formula": "ZnTiO3", "space_group": "R3c", "property": "point defect", "of": {"defect": "F on O's site"}, "method": {"name": "HSE06 supercell at one k-point, with the atoms held where r²SCAN left them after a search in PBEsol, and corrected for its size", "program": "VASP 6.6.1, with our DFT code for the band gap and the permittivities, and pydefect 0.10.1 for the correction", "known_error": "Twenty donors' levels were 0.13 eV from measured ones on average, but the eight deeper than 0.1 eV were 0.3 off and the worst 1.2."}, "notes": ["Charges from +1 to −1 were calculated, in a supercell of 80 atoms whose images lie 10.2 Å apart. There, at one mean-value k-point, away from Γ, VASP relaxed eight defect structures with PBEsol, and then, with r²SCAN, the best at each charge that the defect held. A relaxation stops, often at its first step in the second functional, once it is predicted to gain under 4 meV more in the first or 8 meV in the second, and that gain is counted. One that runs out of steps may have up to 50 meV left. The size correction (after Kumagai and Oba) uses a static permittivity of 28 to 37 by axis.", "Only the nearest neighbours are listed, so longer bonds may be left out.", "In such a compound of Ti, HSE06's gap may be too wide as well as too narrow, and the levels' depths err with it.", "The remaining notes are on the crystal's structure and ground state.", "A real form can lie above another if it is made at high pressure or temperature. DFT can also misrank two forms, as r²SCAN puts rutile above anatase, and hcp Co above bcc.", "In a wide-gap oxide of Ti, V, Nb, Ta, Mo or W, the gap in r²SCAN is typically 0 to 15% below the measured edge of absorption, by our tests."], "caution": "Some of these results are doubtful; see the notes after them.", "structure": {"cell": {"a": 5.083, "c": 13.752}, "sites": [["Zn", "6a", 0, 0, 0], ["Ti", "6a", 0, 0, 0.2204], ["O", "18b", 0.0429, 0.3434, 0.2829]], "relaxed_in": "r²SCAN", "starting_structure": "a calculated one from the Materials Project"}, "values": {"host_band_gap_eV": 4.57, "stable_charges": [1, 0], "further_charges_may_be_stable": true, "transition_levels": [{"charges": "+1/0", "above_valence_band_eV": 3.65, "below_conduction_band_eV": 0.92}]}, "ground_state": {"method": "r²SCAN", "program": "our DFT code", "energy_above_hull_meV_per_atom": 35, "magnetic_order": "none"}, "notes_on_the_results": {"notes": ["VASP then ran HSE06 on two of the defect's structures and on the perfect cell, with the atoms held. Those are the states that were stable in r²SCAN or might become so, and the hybrid hasn't tested any other charge. The valence-band top is the perfect cell's highest level, moved by r²SCAN's step from its k-point to the true top, and the gap of 4.6 eV is HSE06's by our DFT code.", "As the Fermi level rises through the gap, the defect's charge goes from +1 to 0. (+1/0) lies 3.65 eV above the valence-band top and 0.92 eV below the conduction-band bottom. No negative state was found to be stable in the gap (but no starting structure put a second electron into the first one's distortion).", "Counting from the valence-band top, the study from r²SCAN's energies, in the same gap, has (+1/0) at 3.77 eV. That study's energy at a charge of 0 isn't plain r²SCAN's, whose self-interaction tends to spread a carrier. The trapped electron's energy is taken from its orbital, as calculated in the same structure without that carrier.", "At a charge of +1, it has 2 Ti at 2.06 to 2.24 Å and 2 Zn at 2.13 to 2.40 Å, where O had 2 Ti at 1.86 to 2.12 Å and 2 Zn at 2.01 to 2.24 Å. At a charge of 0, with one unpaired electron and 89% of the atoms' spin on one Ti, it has 2 Ti at 2.06 to 2.18 Å and 2 Zn at 2.08 to 2.41 Å, where O had 2 Ti at 1.86 to 2.12 Å and 2 Zn at 2.01 to 2.24 Å.", "With self-interaction taken out, the study in r²SCAN traps an electron 0.80 eV from the conduction-band bottom, at a charge of 0. Methods can differ by half an eV or more on such a carrier, even on one structure.", "At a charge of −1 the extra electrons spread widely from each of the search's usual starting structures that settled in PBEsol, whose conduction band lies too low. A DX centre isn't ruled out.", "The remaining notes are on the crystal's structure and ground state.", "Another structure of this formula, one from the Materials Project in space group R-3, lies 26 meV per atom below the crystal."]}, "run_times": {"this_property": ["Our DFT code, r²SCAN single point (10 atoms, 108 k-points): 6 s on 4 vCPUs (Intel Xeon 6975P-C).", "Our DFT code, HSE06 single point with band energies (10 atoms, 4×4×4 k-mesh, bands at 2 k-points): 19 s on 16 vCPUs (AMD EPYC).", "Our DFT code, r²SCAN single point with band energies (10 atoms, 6×6×6 k-mesh, bands at 4 k-points): 11 s on 4 vCPUs (AMD EPYC).", "Our DFT code, r²SCAN DFPT Γ-point phonons, permittivity and Born charges with their ground state (10 atoms, 108 k-points, further k-points of its own for the field's response): 24 s on 4 vCPUs (AMD EPYC 9R45).", "pydefect, finite-size charge corrections, 14 runs: 2 to 3 s each on 4 vCPUs, summing to 33 s.", "Its runs, timed or not, include those on the perfect crystal, and the semilocal search for the defect's structures."]}}